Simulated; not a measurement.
{"formula": "CrPd2Au6", "space_group": "C2/m", "property": "Mössbauer parameters", "of": {"nucleus": "197Au"}, "method": {"name": "r²SCAN", "program": "dft", "known_error": "Those of linear gold(I) were 11 to 38% too small, and those of square-planar gold(III) up to 1.9 mm/s off, most of all where the measured one is near zero. These runs use the DFT code's usual PAW data, as the ground state did."}, "notes": ["The hyperfine field rests on the calculated magnetic order, leaves out its orbital and dipolar parts, which can be as large, and isn't given as a value. It has hardly been tested at this nucleus, and may be several times off.", "Spin–orbit coupling is left out, which can move the gradients at and beside Au. In our tests it moved some heavy elements' by next to nothing, and Bi's in Bi₂Se₃ by over half.", "The gradients are those of the magnetic state, whose order, uneven filling of the orbitals or slight distortion can give a site a gradient or an asymmetry that the structure's symmetry forbids.", "Where the asymmetry is near 1, the signs and Vzz's axis say little.", "The remaining notes are on the crystal's structure and ground state.", "A non-collinear magnetic order, of which none was calculated, may be lower.", "r²SCAN can give a metal moments that are too large, or that the real one lacks, and can choose the wrong order."], "caution": "Some of these results are doubtful; see the notes after them.", "structure": {"cell": {"a": 9.018, "b": 4.068, "c": 8.579, "beta": 108.02}, "sites": [["Cr", "2a", 0, 0, 0], ["Pd", "4i", 0.3368, 0, 0.7815], ["Au", "4i", 0.002, 0, 0.674], ["Au", "4i", 0.332, 0, 0.1071], ["Au", "4i", 0.3328, 0, 0.4448]], "relaxed_in": "r²SCAN", "starting_structure": "a calculated one from the Alexandria database"}, "values": {"sites": {"Au1": {"isomer_shift_mm_per_s": null, "quadrupole_splitting_mm_per_s": 0.66, "Vzz_1e21_V_per_m2": 6.25, "asymmetry": 0.01, "Vzz_axis": "along c (along its bonds to Au and Cr)", "contact_hyperfine_field_T": null}, "Au2": {"isomer_shift_mm_per_s": null, "quadrupole_splitting_mm_per_s": -0.36, "Vzz_1e21_V_per_m2": -3.05, "asymmetry": 0.88, "Vzz_axis": "at 20° to its shortest bond (to Pd)", "contact_hyperfine_field_T": null}, "Au3": {"isomer_shift_mm_per_s": null, "quadrupole_splitting_mm_per_s": 0.11, "Vzz_1e21_V_per_m2": 1.04, "asymmetry": 0.32, "Vzz_axis": "along b", "contact_hyperfine_field_T": null}}}, "ground_state": {"method": "r²SCAN", "program": "dft", "energy_above_hull_meV_per_atom": 0, "magnetic_order": "antiferromagnetic"}, "notes_on_the_results": {"notes": ["The parameters are for atoms at rest. Velocities are for the γ ray of 77.3 keV. The splitting has the sign of eQVzz, for the ground level's tabulated quadrupole moment Q of +547 mb (Stone, IAEA, INDC(NDS)-0833, 2021). A site's number counts its element's sites in the structure's order.", "At Au1 the isomer shift comes out as +0.26 mm/s.", "At Au1 the calculation gives a contact hyperfine field of size 30.8 T.", "At Au2 the isomer shift comes out as +1.10 mm/s.", "At Au2 the calculation gives a contact hyperfine field of size 23.9 T.", "At Au3 the isomer shift comes out as −0.44 mm/s.", "At Au3, a coarser mesh of k-points changes the quadrupole splitting by 0.02 mm/s.", "At Au3 the calculation gives a contact hyperfine field of size 0.4 T.", "By Löwdin's projections in the DFT code, Au1's d orbitals hold 9.75 electrons, and dxy + dx²−y² − (dxz + dyz)/2 − dz² is +0.01, with z along the axis of Vzz; Au2's d orbitals hold 9.72 electrons, and dxy + dx²−y² − (dxz + dyz)/2 − dz² is 0.00, with z along the axis of Vzz; Au3's d orbitals hold 9.76 electrons, and dxy + dx²−y² − (dxz + dyz)/2 − dz² is 0.00, with z along the axis of Vzz. These counts move charge from anions to cations, so they compare only between sites with like neighbours, and to about 0.03 electron. A positive imbalance makes Vzz more positive, but uneven p orbitals, which aren't counted, often outweigh it.", "The isomer shift is against a source in Pt, from the density at the nucleus by a straight line that is fitted to the measured shifts of 12 sites. It misses those by nearly a fifth of their range, so the shift isn't given as a value."]}, "run_times": {"this_property": ["r²SCAN single point with electric field gradients (18 atoms, 630 k-points, spin-polarised): 68 s on 16 vCPUs (Intel Xeon).", "r²SCAN single point with electric field gradients on a coarser k-mesh as a check (18 atoms, 300 k-points, spin-polarised): 1.7 min on 16 vCPUs (Intel Xeon).", "r²SCAN single point (18 atoms, 300 k-points, spin-polarised): 71 s on 16 vCPUs (AMD EPYC).", "Together these used 65 vCPU-minutes."]}}